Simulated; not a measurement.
{"formula": "Mg4P6N12S", "space_group": "I-43m", "property": "point defect", "of": {"defect": "interstitial N"}, "method": {"name": "HSE06 supercell at one k-point, with the atoms held where r²SCAN left them after a search in PBEsol, and corrected for its size", "program": "VASP 6.6.1, with our DFT code for the band gap and the permittivities, and pydefect 0.10.1 for the correction", "known_error": "This sort of defect wasn't checked systematically, but donors' levels deeper than 0.1 eV were 0.3 eV from measured ones on average, and anion vacancies' 0.5 eV."}, "notes": ["Each charge's spin was chosen at a k-point that splits degenerate levels, and in PBEsol unless another came close there, so a higher one may be the true one. Only its likeliest places were calculated, so a lower one may have been missed. Only the nearest neighbours are listed, so longer bonds may be left out.", "The remaining notes are on the crystal's structure and ground state.", "The gap in r²SCAN is typically 20 to 30% too narrow, by our tests."], "caution": "Some of these results are doubtful; see the notes after them.", "values": {"host_band_gap_eV": 6.35, "stable_charges": null, "transition_levels": [{"charges": "+1/0", "above_valence_band_eV": 1.73, "below_conduction_band_eV": 4.62}, {"charges": "0/-1", "above_valence_band_eV": 3.49, "below_conduction_band_eV": 2.86}, {"charges": "-1/-3", "above_valence_band_eV": 5.25, "below_conduction_band_eV": 1.11}]}, "structure": {"cell": {"a": 8.285}, "sites": [["Mg", "8c", 0.1713, 0.1713, 0.1713], ["P", "12d", 0.25, 0.5, 0], ["N", "24g", 0.1428, 0.1428, 0.4173], ["S", "2a", 0, 0, 0]], "relaxed_in": "r²SCAN", "starting_structure": "a measured one from the Crystallography Open Database"}, "ground_state": {"method": "r²SCAN", "program": "our DFT code", "energy_above_hull_meV_per_atom": 0, "magnetic_order": "none"}, "notes_on_the_results": {"notes": ["Charges from +1 to −3 were calculated, in a supercell of 92 atoms whose images lie 11.7 Å apart. There, at one mean-value k-point, away from Γ, VASP relaxed 17 defect structures with PBEsol, and then, with r²SCAN, the best at each charge that the defect held. A relaxation stops, often at its first step in the second functional, once it is predicted to gain under 4 meV more in the first or 8 meV in the second, and that gain is counted. One that runs out of steps may have up to 50 meV left. The size correction (after Kumagai and Oba) uses a static permittivity of 7.4.", "VASP then ran HSE06 on five of the defect's structures and on the perfect cell, with the atoms held. Those are the states that were stable in r²SCAN or might become so, and the hybrid hasn't tested any other charge. The valence-band top is the perfect cell's highest level, moved by r²SCAN's step from its k-point to the true top, and the gap of 6.4 eV is HSE06's by our DFT code.", "The study in r²SCAN has these doubts. A separate search, for the crystal's doping limits, found this defect lower, with a formation energy at the valence-band top of 2.50 eV at a charge of +2. So which charges are stable isn't settled, nor is any level or energy that this undercuts. The hybrid ran only on its structures, so a level beside a charge of +2 isn't settled here either.", "As the Fermi level rises through the gap, the defect's charge seems to go from +1 to 0, then −1, then −3. (+1/0) lies 1.73 eV above the valence-band top and 4.62 eV below the conduction-band bottom. (0/−1) lies 3.49 eV above the valence-band top and 2.86 eV below the conduction-band bottom. (−1/−3) lies 5.25 eV above the valence-band top and 1.11 eV below the conduction-band bottom. It takes more than one electron at once (negative U), and there the charge −2 lies 0.75 eV higher.", "Counting from the valence-band top, the study from r²SCAN's energies, in the same gap, has (+1/0) at 1.77 eV; (0/−1) at 3.42 eV; (−1/−3) at 5.27 eV.", "At a charge of −3, it has 2 P at 1.78 Å and 2 Mg at 2.26 Å. At a charge of −1, it has 1 S at 1.82 Å and 3 Mg at 2.01 to 2.14 Å, and one S atom has moved 1.1 Å away from it. At a charge of 0, with one unpaired electron and 80% of the atoms' spin on one N, it has 1 S at 1.68 Å and 1 Mg at 2.03 Å, and one S atom has moved 0.8 Å away from it. At a charge of +1, with two unpaired electrons and 92% of the atoms' spin on one N and one S, it has 1 S at 1.57 Å, and one S atom has moved 0.8 Å away from it.", "HSE06 often makes so wide a gap too narrow, by a few tenths of an eV or, in the widest, by over 2 eV, so levels may lie further from one edge or both than is given, and one just inside the true gap may be missed."]}, "run_times": {"this_property": ["Our DFT code, r²SCAN single point (23 atoms, 32 k-points): 11 s on 4 vCPUs (AMD EPYC).", "Our DFT code, HSE06 single point with band energies (23 atoms, 3×3×3 k-mesh, bands at 2 k-points): 33 s on 16 vCPUs (AMD EPYC).", "Our DFT code, r²SCAN single point with band energies (23 atoms, 4×4×4 k-mesh, bands at 4 k-points): 13 s on 4 vCPUs (AMD EPYC).", "Our DFT code, r²SCAN DFPT Γ-point phonons, permittivity and Born charges with their ground state (23 atoms, 32 k-points, further k-points of its own for the field's response): 92 s on 16 vCPUs (Intel Xeon).", "pydefect, finite-size charge corrections, 23 runs: 2 to 3 s each on 4 vCPUs, summing to 52 s.", "Its runs, timed or not, include those on the perfect crystal, and the semilocal search for the defect's structures."]}}